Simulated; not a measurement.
{"series": "On surfaces of GaF₃, a metal atom takes 2 I in exchange for the surface's halide", "what_changes": "the face or the site", "about": "These values are gathered from the members' own records, and the series may have further members that aren't given here. A pair of members is compared in the methods that have both. The methods disagree on it if two put it in opposite orders, each by more than any stated margin, and it's otherwise too close to tell if one is within that margin. Signs are counted likewise. A percentage is null where the mean size is within the margin. Agreement between methods doesn't show that they're right.", "quantities": [{"quantity": "the energy to take up the last ligand from its acid, in eV", "methods_and_checks": ["A model of a step in thermal atomic layer etching. Materials and reagents are varied systematically, so this pair needn't be a known or workable etch. Each value is the energy of its equation's right side less the left, so a large positive one is a very unfavourable step. What isn't in square brackets is a gas. Each gas is the one written molecule, though some would condense or form dimers, as those of Al and Ga do strongly. Plane-wave PAW DFT, with no zero-point terms. Learned potentials proposed the structures, r²SCAN+rVV10 converged them, and any other method is a single point on those. RPBE has no dispersion term, so can put a state that dispersion binds, as it does a large adsorbed molecule, far too high. This sort missed our check against the temperatures at which chlorosilanes and TiCl₄ begin to etch fluoride powders, which tests only an order. Over 17 cases, the energy of an atom's whole removal from one flat face in r²SCAN+rVV10 put 28 of 38 like pairs (74%) in the measured order, where the mark was 75% and chance gives 50%. Those cases rest on seven slabs, and no other ligand or sort of surface was tested. With two or more ligands on the atom, one search alone can miss a far lower form. "], "members": [{"member": "GaF₃(01-12) at its fivefold site", "note": "[Ga with 1 I] + HI → [Ga with 2 I] + HF. By a learned potential, the surface with 2 I on its Ga atom and 2 F fewer is metastable by about 1.0 eV.", "r²SCAN+rVV10": 0.11, "HSE06-D3(BJ)": 0.0, "rev-vdW-DF2": 0.07, "RPBE": 0.56, "ωB97M-V": 0.12}, {"member": "GaF₃(01-12) with one added GaF₃ unit", "note": "[Ga with 1 I] + HI → [Ga with 2 I] + HF.", "r²SCAN+rVV10": -0.33, "HSE06-D3(BJ)": -0.57, "rev-vdW-DF2": -0.46, "RPBE": -0.25, "ωB97M-V": -0.35}], "agreement": {"margin": 0.03, "all methods but RPBE": {"on_each_member's_sign": {"agree": 1, "disagree": 0, "too_close_to_tell": 1}, "on_each_pair's_order": {"agree": 1, "disagree": 0}}, "all methods": {"on_each_member's_sign": {"agree": 1, "disagree": 0, "too_close_to_tell": 1}, "on_each_pair's_order": {"agree": 1, "disagree": 0}}, "HSE06-D3(BJ) against r²SCAN+rVV10": {"on_each_member's_sign": {"agree": 1, "disagree": 0, "too_close_to_tell": 1}, "on_each_pair's_order": {"agree": 1, "disagree": 0}, "mean_difference": -0.175, "mean_absolute_difference_as_percent_of_the_mean_size": 79.5, "mean_absolute_difference_in_changes_between_members_as_percent_of_their_mean_size": 29.5}, "rev-vdW-DF2 against r²SCAN+rVV10": {"on_each_member's_sign": {"agree": 2, "disagree": 0}, "on_each_pair's_order": {"agree": 1, "disagree": 0}, "mean_difference": -0.085, "mean_absolute_difference_as_percent_of_the_mean_size": 38.6, "mean_absolute_difference_in_changes_between_members_as_percent_of_their_mean_size": 20.5}, "ωB97M-V against r²SCAN+rVV10": {"on_each_member's_sign": {"agree": 2, "disagree": 0}, "on_each_pair's_order": {"agree": 1, "disagree": 0}, "mean_difference": -0.005, "mean_absolute_difference_as_percent_of_the_mean_size": 6.8, "mean_absolute_difference_in_changes_between_members_as_percent_of_their_mean_size": 6.8}, "RPBE against r²SCAN+rVV10": {"on_each_member's_sign": {"agree": 2, "disagree": 0}, "on_each_pair's_order": {"agree": 1, "disagree": 0}, "mean_difference": 0.265, "mean_absolute_difference_as_percent_of_the_mean_size": 120.5, "mean_absolute_difference_in_changes_between_members_as_percent_of_their_mean_size": 84.1}}}, {"quantity": "the energy for the atom to leave with its ligands, in eV", "methods_and_checks": ["A model of a step in thermal atomic layer etching. Materials and reagents are varied systematically, so this pair needn't be a known or workable etch. Each value is the energy of its equation's right side less the left, so a large positive one is a very unfavourable step. What isn't in square brackets is a gas. Each gas is the one written molecule, though some would condense or form dimers, as those of Al and Ga do strongly. Plane-wave PAW DFT, with no zero-point terms. Learned potentials proposed the structures, r²SCAN+rVV10 converged them, and any other method is a single point on those. RPBE has no dispersion term, so can put a state that dispersion binds, as it does a large adsorbed molecule, far too high. This sort missed our check against the temperatures at which chlorosilanes and TiCl₄ begin to etch fluoride powders, which tests only an order. Over 17 cases, the energy of an atom's whole removal from one flat face in r²SCAN+rVV10 put 28 of 38 like pairs (74%) in the measured order, where the mark was 75% and chance gives 50%. Those cases rest on seven slabs, and no other ligand or sort of surface was tested. With two or more ligands on the atom, one search alone can miss a far lower form. "], "members": [{"member": "GaF₃(01-12) at its fivefold site", "note": "[Ga with 2 I] → [vacancy] + GaFI₂. By a learned potential, the surface with 2 I on its Ga atom and 2 F fewer is metastable by about 1.0 eV. In r²SCAN+rVV10 the vacancy can heal by 1.1 eV.", "r²SCAN+rVV10": 3.79, "HSE06-D3(BJ)": 3.33, "rev-vdW-DF2": 2.87, "RPBE": 0.59, "ωB97M-V": 3.59}, {"member": "GaF₃(01-12) with one added GaF₃ unit", "note": "[Ga with 2 I] → [vacancy] + GaFI₂.", "r²SCAN+rVV10": 2.6, "HSE06-D3(BJ)": 2.32, "rev-vdW-DF2": 1.97, "RPBE": 0.54, "ωB97M-V": 2.49}], "agreement": {"margin": 0.03, "all methods but RPBE": {"on_each_member's_sign": {"agree": 2, "disagree": 0}, "on_each_pair's_order": {"agree": 1, "disagree": 0}}, "all methods": {"on_each_member's_sign": {"agree": 2, "disagree": 0}, "on_each_pair's_order": {"agree": 1, "disagree": 0}}, "HSE06-D3(BJ) against r²SCAN+rVV10": {"on_each_member's_sign": {"agree": 2, "disagree": 0}, "on_each_pair's_order": {"agree": 1, "disagree": 0}, "mean_difference": -0.37, "mean_absolute_difference_as_percent_of_the_mean_size": 11.6, "mean_absolute_difference_in_changes_between_members_as_percent_of_their_mean_size": 15.1}, "rev-vdW-DF2 against r²SCAN+rVV10": {"on_each_member's_sign": {"agree": 2, "disagree": 0}, "on_each_pair's_order": {"agree": 1, "disagree": 0}, "mean_difference": -0.775, "mean_absolute_difference_as_percent_of_the_mean_size": 24.3, "mean_absolute_difference_in_changes_between_members_as_percent_of_their_mean_size": 24.4}, "ωB97M-V against r²SCAN+rVV10": {"on_each_member's_sign": {"agree": 2, "disagree": 0}, "on_each_pair's_order": {"agree": 1, "disagree": 0}, "mean_difference": -0.155, "mean_absolute_difference_as_percent_of_the_mean_size": 4.9, "mean_absolute_difference_in_changes_between_members_as_percent_of_their_mean_size": 7.6}, "RPBE against r²SCAN+rVV10": {"on_each_member's_sign": {"agree": 2, "disagree": 0}, "on_each_pair's_order": {"agree": 1, "disagree": 0}, "mean_difference": -2.63, "mean_absolute_difference_as_percent_of_the_mean_size": 82.3, "mean_absolute_difference_in_changes_between_members_as_percent_of_their_mean_size": 95.8}}}, {"quantity": "the energy of the whole removal from this site, in eV", "methods_and_checks": ["A model of a step in thermal atomic layer etching. Materials and reagents are varied systematically, so this pair needn't be a known or workable etch. Each value is the energy of its equation's right side less the left, so a large positive one is a very unfavourable step. What isn't in square brackets is a gas. Each gas is the one written molecule, though some would condense or form dimers, as those of Al and Ga do strongly. Plane-wave PAW DFT, with no zero-point terms. Learned potentials proposed the structures, r²SCAN+rVV10 converged them, and any other method is a single point on those. RPBE has no dispersion term, so can put a state that dispersion binds, as it does a large adsorbed molecule, far too high. This sort missed our check against the temperatures at which chlorosilanes and TiCl₄ begin to etch fluoride powders, which tests only an order. Over 17 cases, the energy of an atom's whole removal from one flat face in r²SCAN+rVV10 put 28 of 38 like pairs (74%) in the measured order, where the mark was 75% and chance gives 50%. Those cases rest on seven slabs, and no other ligand or sort of surface was tested. With two or more ligands on the atom, one search alone can miss a far lower form. "], "members": [{"member": "GaF₃(01-12) at its fivefold site", "note": "[surface] + 2 HI → [vacancy] + GaFI₂ + 2 HF. In r²SCAN+rVV10 the vacancy can heal by 1.1 eV.", "r²SCAN+rVV10": 3.55, "HSE06-D3(BJ)": 2.84, "rev-vdW-DF2": 2.54, "RPBE": 1.09, "ωB97M-V": 3.35}, {"member": "GaF₃(01-12) with one added GaF₃ unit", "note": "[surface] + 2 HI → [vacancy] + GaFI₂ + 2 HF.", "r²SCAN+rVV10": 1.79, "HSE06-D3(BJ)": 1.1, "rev-vdW-DF2": 0.97, "RPBE": -0.24, "ωB97M-V": 1.6}], "agreement": {"margin": 0.03, "all methods but RPBE": {"on_each_member's_sign": {"agree": 2, "disagree": 0}, "on_each_pair's_order": {"agree": 1, "disagree": 0}}, "all methods": {"on_each_member's_sign": {"agree": 1, "disagree": 1}, "on_each_pair's_order": {"agree": 1, "disagree": 0}}, "HSE06-D3(BJ) against r²SCAN+rVV10": {"on_each_member's_sign": {"agree": 2, "disagree": 0}, "on_each_pair's_order": {"agree": 1, "disagree": 0}, "mean_difference": -0.7, "mean_absolute_difference_as_percent_of_the_mean_size": 26.2, "mean_absolute_difference_in_changes_between_members_as_percent_of_their_mean_size": 1.1}, "rev-vdW-DF2 against r²SCAN+rVV10": {"on_each_member's_sign": {"agree": 2, "disagree": 0}, "on_each_pair's_order": {"agree": 1, "disagree": 0}, "mean_difference": -0.915, "mean_absolute_difference_as_percent_of_the_mean_size": 34.3, "mean_absolute_difference_in_changes_between_members_as_percent_of_their_mean_size": 10.8}, "ωB97M-V against r²SCAN+rVV10": {"on_each_member's_sign": {"agree": 2, "disagree": 0}, "on_each_pair's_order": {"agree": 1, "disagree": 0}, "mean_difference": -0.195, "mean_absolute_difference_as_percent_of_the_mean_size": 7.3, "mean_absolute_difference_in_changes_between_members_as_percent_of_their_mean_size": 0.6}, "RPBE against r²SCAN+rVV10": {"on_each_member's_sign": {"agree": 1, "disagree": 1}, "on_each_pair's_order": {"agree": 1, "disagree": 0}, "mean_difference": -2.25, "mean_absolute_difference_as_percent_of_the_mean_size": 84.1, "mean_absolute_difference_in_changes_between_members_as_percent_of_their_mean_size": 24.4}}}, {"quantity": "the energy to take up the last ligand from another reagent, in eV", "methods_and_checks": ["A model of a step in thermal atomic layer etching. Materials and reagents are varied systematically, so this pair needn't be a known or workable etch. Each value is the energy of its equation's right side less the left, so a large positive one is a very unfavourable step. What isn't in square brackets is a gas. Each gas is the one written molecule, though some would condense or form dimers, as those of Al and Ga do strongly. Plane-wave PAW DFT, with no zero-point terms. Learned potentials proposed the structures, r²SCAN+rVV10 converged them, and any other method is a single point on those. RPBE has no dispersion term, so can put a state that dispersion binds, as it does a large adsorbed molecule, far too high. This sort missed our check against the temperatures at which chlorosilanes and TiCl₄ begin to etch fluoride powders, which tests only an order. Over 17 cases, the energy of an atom's whole removal from one flat face in r²SCAN+rVV10 put 28 of 38 like pairs (74%) in the measured order, where the mark was 75% and chance gives 50%. Those cases rest on seven slabs, and no other ligand or sort of surface was tested. With two or more ligands on the atom, one search alone can miss a far lower form. "], "members": [{"member": "GaF₃(01-12) at its fivefold site", "note": "[Ga with 1 I] + SiI₄ → [Ga with 2 I] + SiFI₃. By a learned potential, the surface with 2 I on its Ga atom and 2 F fewer is metastable by about 1.0 eV.", "r²SCAN+rVV10": -0.46, "HSE06-D3(BJ)": -0.37, "rev-vdW-DF2": -0.43, "RPBE": 0.08, "ωB97M-V": -0.45}, {"member": "GaF₃(01-12) with one added GaF₃ unit", "note": "[Ga with 1 I] + SiI₄ → [Ga with 2 I] + SiFI₃.", "r²SCAN+rVV10": -0.9, "HSE06-D3(BJ)": -0.95, "rev-vdW-DF2": -0.96, "RPBE": -0.73, "ωB97M-V": -0.92}], "agreement": {"margin": 0.03, "all methods but RPBE": {"on_each_member's_sign": {"agree": 2, "disagree": 0}, "on_each_pair's_order": {"agree": 1, "disagree": 0}}, "all methods": {"on_each_member's_sign": {"agree": 1, "disagree": 1}, "on_each_pair's_order": {"agree": 1, "disagree": 0}}, "HSE06-D3(BJ) against r²SCAN+rVV10": {"on_each_member's_sign": {"agree": 2, "disagree": 0}, "on_each_pair's_order": {"agree": 1, "disagree": 0}, "mean_difference": 0.02, "mean_absolute_difference_as_percent_of_the_mean_size": 10.3, "mean_absolute_difference_in_changes_between_members_as_percent_of_their_mean_size": 31.8}, "rev-vdW-DF2 against r²SCAN+rVV10": {"on_each_member's_sign": {"agree": 2, "disagree": 0}, "on_each_pair's_order": {"agree": 1, "disagree": 0}, "mean_difference": -0.015, "mean_absolute_difference_as_percent_of_the_mean_size": 6.6, "mean_absolute_difference_in_changes_between_members_as_percent_of_their_mean_size": 20.5}, "ωB97M-V against r²SCAN+rVV10": {"on_each_member's_sign": {"agree": 2, "disagree": 0}, "on_each_pair's_order": {"agree": 1, "disagree": 0}, "mean_difference": -0.005, "mean_absolute_difference_as_percent_of_the_mean_size": 2.2, "mean_absolute_difference_in_changes_between_members_as_percent_of_their_mean_size": 6.8}, "RPBE against r²SCAN+rVV10": {"on_each_member's_sign": {"agree": 1, "disagree": 1}, "on_each_pair's_order": {"agree": 1, "disagree": 0}, "mean_difference": 0.355, "mean_absolute_difference_as_percent_of_the_mean_size": 52.2, "mean_absolute_difference_in_changes_between_members_as_percent_of_their_mean_size": 84.1}}}, {"quantity": "the energy of the whole removal from this site by that reagent, in eV", "methods_and_checks": ["A model of a step in thermal atomic layer etching. Materials and reagents are varied systematically, so this pair needn't be a known or workable etch. Each value is the energy of its equation's right side less the left, so a large positive one is a very unfavourable step. What isn't in square brackets is a gas. Each gas is the one written molecule, though some would condense or form dimers, as those of Al and Ga do strongly. Plane-wave PAW DFT, with no zero-point terms. Learned potentials proposed the structures, r²SCAN+rVV10 converged them, and any other method is a single point on those. RPBE has no dispersion term, so can put a state that dispersion binds, as it does a large adsorbed molecule, far too high. This sort missed our check against the temperatures at which chlorosilanes and TiCl₄ begin to etch fluoride powders, which tests only an order. Over 17 cases, the energy of an atom's whole removal from one flat face in r²SCAN+rVV10 put 28 of 38 like pairs (74%) in the measured order, where the mark was 75% and chance gives 50%. Those cases rest on seven slabs, and no other ligand or sort of surface was tested. With two or more ligands on the atom, one search alone can miss a far lower form. "], "members": [{"member": "GaF₃(01-12) at its fivefold site", "note": "[surface] + 2 SiI₄ → [vacancy] + GaFI₂ + 2 SiFI₃. In r²SCAN+rVV10 the vacancy can heal by 1.1 eV.", "r²SCAN+rVV10": 2.41, "HSE06-D3(BJ)": 2.09, "rev-vdW-DF2": 1.54, "RPBE": 0.13, "ωB97M-V": 2.2}, {"member": "GaF₃(01-12) with one added GaF₃ unit", "note": "[surface] + 2 SiI₄ → [vacancy] + GaFI₂ + 2 SiFI₃.", "r²SCAN+rVV10": 0.65, "HSE06-D3(BJ)": 0.35, "rev-vdW-DF2": -0.03, "RPBE": -1.21, "ωB97M-V": 0.45}], "agreement": {"margin": 0.03, "all methods but RPBE": {"on_each_member's_sign": {"agree": 1, "disagree": 0, "too_close_to_tell": 1}, "on_each_pair's_order": {"agree": 1, "disagree": 0}}, "all methods": {"on_each_member's_sign": {"agree": 1, "disagree": 1}, "on_each_pair's_order": {"agree": 1, "disagree": 0}}, "HSE06-D3(BJ) against r²SCAN+rVV10": {"on_each_member's_sign": {"agree": 2, "disagree": 0}, "on_each_pair's_order": {"agree": 1, "disagree": 0}, "mean_difference": -0.31, "mean_absolute_difference_as_percent_of_the_mean_size": 20.3, "mean_absolute_difference_in_changes_between_members_as_percent_of_their_mean_size": 1.1}, "rev-vdW-DF2 against r²SCAN+rVV10": {"on_each_member's_sign": {"agree": 1, "disagree": 0, "too_close_to_tell": 1}, "on_each_pair's_order": {"agree": 1, "disagree": 0}, "mean_difference": -0.775, "mean_absolute_difference_as_percent_of_the_mean_size": 50.7, "mean_absolute_difference_in_changes_between_members_as_percent_of_their_mean_size": 10.8}, "ωB97M-V against r²SCAN+rVV10": {"on_each_member's_sign": {"agree": 2, "disagree": 0}, "on_each_pair's_order": {"agree": 1, "disagree": 0}, "mean_difference": -0.205, "mean_absolute_difference_as_percent_of_the_mean_size": 13.4, "mean_absolute_difference_in_changes_between_members_as_percent_of_their_mean_size": 0.6}, "RPBE against r²SCAN+rVV10": {"on_each_member's_sign": {"agree": 1, "disagree": 1}, "on_each_pair's_order": {"agree": 1, "disagree": 0}, "mean_difference": -2.07, "mean_absolute_difference_as_percent_of_the_mean_size": 135.3, "mean_absolute_difference_in_changes_between_members_as_percent_of_their_mean_size": 23.9}}}]}